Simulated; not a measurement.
{"formula": "La2PdAg2", "space_group": "Amm2", "property": "orbital make-up of the electronic states", "method": {"name": "r²SCAN, with Löwdin's projections of the states", "program": "our DFT code", "known_error": "In our tests on 61 crystals, our DFT code and VASP agreed within 0.05 eV on a centre and 1 point on a share nine times in ten, but another choice of orbitals often changes a share by 10 to 60% of itself, and typically moves a centre by 0.1 eV, or by 0.3 for an early metal's d and 0.7 for a metal's p."}, "notes": ["Our DFT code projects the states on free atoms' orbitals, made orthogonal by Löwdin's method, and our own script averages over energy, so counts and shares are approximate.", "A shell's centre is the mean energy of the middle 80% of its filled states, over all its element's atoms, and its marks are the means around their 10% and 90% points. Its count includes its share of the bonds, so a formally empty shell has one too.", "Energies are from the Fermi level, and states are counted down to −12 eV, or −17 for La 5d. A shell may have gaps between its marks, so its centre is a mean and needn't be a level. Weight in a distant band can pull a mark far out, and the centre too.", "Densities of states are of both spins, and are converged to about 5%, except beside narrow peaks and in dips. Those at the Fermi level are averaged over about 0.1 eV, so beside a steep edge they take in its tail.", "The rest of the states lies in shells that aren't named, such as most elements' outer s, or in no orbital, as between the atoms. Most metals' empty p shells aren't projected on, so their neighbours' counts and shares take in part of that weight.", "The d shell of La is wide enough to take in part of the neighbours' states, so its weight in the filled states and at the Fermi level can be too high.", "The f shell of La is empty in the free atom, so its count is mixed in from other states, and its weight in the filled states and at the Fermi level depends much on the projection."], "structure": {"cell": {"a": 3.925, "b": 4.25, "c": 15.155}, "sites": [["La", "2a", 0, 0, 0], ["La", "2a", 0, 0, 0.2484], ["Pd", "2b", 0.5, 0, 0.4393], ["Ag", "2b", 0.5, 0, 0.6283], ["Ag", "2b", 0.5, 0, 0.8223]], "relaxed_in": "r²SCAN", "starting_structure": "a calculated one from the Alexandria database"}, "values": {"filled_shells": {"La 5d": {"electrons_per_atom": 2.2, "centre_eV": -2.02, "lower_mark_eV": -5.0, "upper_mark_eV": -0.2}, "La 4f": {"electrons_per_atom": 0.2, "centre_eV": -2.04, "lower_mark_eV": -5.2, "upper_mark_eV": -0.2}, "Pd 4d": {"electrons_per_atom": 9.3, "centre_eV": -3.12, "lower_mark_eV": -4.3, "upper_mark_eV": -2.4}, "Ag 4d": {"electrons_per_atom": 9.7, "centre_eV": -5.14, "lower_mark_eV": -5.8, "upper_mark_eV": -4.3}}, "states_at_the_fermi_level_per_eV_per_atom": 0.6, "mean_states_per_eV_per_atom_in_ranges_from_the_fermi_level": {"−1.5 to 0 eV": 0.49, "−0.3 to 0 eV": 0.67, "0 to 0.3 eV": 0.72, "0 to 1.5 eV": 1.01}, "shares_at_the_fermi_level_percent": {"La 5d": 62, "La 4f": 6, "Pd 4d": 4, "Ag 4d": 3, "the rest": 24}, "states_at_the_fermi_level_per_eV_per_atom_of_its_element": {"La 5d": 0.93, "La 4f": 0.096, "Pd 4d": 0.11, "Ag 4d": 0.045}}, "ground_state": {"method": "r²SCAN", "program": "our DFT code", "energy_above_hull_meV_per_atom": 53, "magnetic_order": "none"}, "notes_on_the_results": {"notes": ["Within 1.5 eV of the Fermi level the density of states, per eV and atom and averaged over about 0.1 eV, is highest (1.72) at the upper end of that range. Within 1.5 eV of the Fermi level it is lowest (0.30) at −0.90 eV."]}, "run_times": {"this_property": ["Our DFT code, r²SCAN single point with density of states (5 atoms, 9×9×9 k-mesh, 4,352-point k-mesh for the density of states): 50 s on 16 vCPUs (AMD EPYC)."]}}